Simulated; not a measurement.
{"formula": "C22H28N2O6", "space_group": "P-1", "property": "electric field gradients and quadrupole couplings", "method": {"name": "r²SCAN+rVV10", "program": "dft", "known_error": "In our tests on 74 crystals, 83 quadrupole couplings of various elements lay typically 10% from the measured ones, and within 25% four times in five, though small ones can be far off."}, "notes": ["The gradients are for atoms at rest. Vzz is the tensor's principal value of largest size. A coupling is the size of eQVzz/h, for the isotope's tabulated quadrupole moment Q (Stone, IAEA, INDC(NDS)-0833, 2021). A site's number counts its element's sites in the structure's order.", "Our tests had no ²H, and no ¹⁴N in a molecule. Where water or a CH₃, NH₃ or NH₄ group turns, a measured coupling is an average, and can be far smaller.", "The remaining notes are on the crystal's structure and ground state.", "In a crystal of molecules, the gap in r²SCAN+rVV10 was typically 35 to 45% narrower than by G₀W₀ in our tests."], "caution": "Some of these results are doubtful; see the notes after them.", "structure": {"cell": {"a": 5.406, "b": 8.91, "c": 10.797, "alpha": 97.07, "beta": 99.69, "gamma": 99.98}, "sites": [["C", "2i", 0.0188, 0.2535, 0.1837], ["C", "2i", 0.0116, 0.5629, 0.2546], ["C", "2i", 0.1234, 0.7047, 0.7272], ["C", "2i", 0.126, 0.5493, 0.6899], ["C", "2i", 0.1519, 0.5185, 0.1643], ["C", "2i", 0.1598, 0.3641, 0.1281], ["C", "2i", 0.27, 0.9697, 0.3444], ["C", "2i", 0.2755, 0.3613, 0.5627], ["C", "2i", 0.3199, 0.322, 0.0329], ["C", "2i", 0.3695, 0.9985, 0.4705], ["C", "2i", 0.4018, 0.9341, 0.2373], ["H", "2i", -0.0111, 0.316, 0.7187], ["H", "2i", -0.0205, 0.8678, 0.8412], ["H", "2i", 0.0398, 0.1324, 0.9345], ["H", "2i", 0.0692, 0.9736, 0.3153], ["H", "2i", 0.083, 0.293, 0.525], ["H", "2i", 0.2317, 0.7915, 0.6845], ["H", "2i", 0.2432, 1.0239, 0.5349], ["H", "2i", 0.2828, 0.083, 0.0302], ["H", "2i", 0.2557, 0.6072, 0.1212], ["H", "2i", 0.3199, 0.138, 0.8886], ["H", "2i", 0.305, 0.3945, 0.9586], ["H", "2i", 0.3663, 0.3131, 0.6427], ["H", "2i", 0.3884, 0.3607, 0.4883], ["H", "2i", 0.522, 0.3382, 0.0777], ["O", "2i", 0.275, 0.9294, 0.1252], ["O", "2i", 0.2651, 0.5191, 0.6004], ["O", "2i", 0.3743, 0.0908, 0.743], ["N", "2i", 0.2376, 0.1595, 0.9694]], "relaxed_in": "r²SCAN+rVV10", "starting_structure": "a measured one from the Crystallography Open Database"}, "values": {"sites": {"C1": {"Vzz_1e21_V_per_m2": 2.78, "asymmetry": 0.1}, "C2": {"Vzz_1e21_V_per_m2": 1.96, "asymmetry": 0.19}, "C3": {"Vzz_1e21_V_per_m2": 2.15, "asymmetry": 0.24}, "C4": {"Vzz_1e21_V_per_m2": -3.47, "asymmetry": 0.03}, "C5": {"Vzz_1e21_V_per_m2": 2.69, "asymmetry": 0.16}, "C6": {"Vzz_1e21_V_per_m2": 1.8, "asymmetry": 0.81}, "C7": {"Vzz_1e21_V_per_m2": 2.88, "asymmetry": 0.51}, "C8": {"Vzz_1e21_V_per_m2": 4.72, "asymmetry": 0.13}, "C9": {"Vzz_1e21_V_per_m2": 3.36, "asymmetry": 0.25}, "C10": {"Vzz_1e21_V_per_m2": 3.85, "asymmetry": 0.28}, "C11": {"Vzz_1e21_V_per_m2": 3.69, "asymmetry": 0.34}, "H1": {"Vzz_1e21_V_per_m2": 2.9, "asymmetry": 0.09, "isotope": "2H", "quadrupole_coupling_size_MHz": 0.2, "highest_NQR_line_MHz": 0.155}, "H2": {"Vzz_1e21_V_per_m2": 2.88, "asymmetry": 0.08, "isotope": "2H", "quadrupole_coupling_size_MHz": 0.199, "highest_NQR_line_MHz": 0.153}, "H3": {"Vzz_1e21_V_per_m2": 2.22, "asymmetry": 0.05, "isotope": "2H", "quadrupole_coupling_size_MHz": 0.154, "highest_NQR_line_MHz": 0.117}, "H4": {"Vzz_1e21_V_per_m2": 2.74, "asymmetry": 0.08, "isotope": "2H", "quadrupole_coupling_size_MHz": 0.19, "highest_NQR_line_MHz": 0.146}, "H5": {"Vzz_1e21_V_per_m2": 2.7, "asymmetry": 0.08, "isotope": "2H", "quadrupole_coupling_size_MHz": 0.186, "highest_NQR_line_MHz": 0.144}, "H6": {"Vzz_1e21_V_per_m2": 2.87, "asymmetry": 0.05, "isotope": "2H", "quadrupole_coupling_size_MHz": 0.199, "highest_NQR_line_MHz": 0.152}, "H7": {"Vzz_1e21_V_per_m2": 2.78, "asymmetry": 0.03, "isotope": "2H", "quadrupole_coupling_size_MHz": 0.192, "highest_NQR_line_MHz": 0.146}, "H8": {"Vzz_1e21_V_per_m2": 2.66, "asymmetry": 0.06, "isotope": "2H", "quadrupole_coupling_size_MHz": 0.184, "highest_NQR_line_MHz": 0.14}, "H9": {"Vzz_1e21_V_per_m2": 2.84, "asymmetry": 0.08, "isotope": "2H", "quadrupole_coupling_size_MHz": 0.196, "highest_NQR_line_MHz": 0.151}, "H10": {"Vzz_1e21_V_per_m2": 2.0, "asymmetry": 0.08, "isotope": "2H", "quadrupole_coupling_size_MHz": 0.138, "highest_NQR_line_MHz": 0.107}, "H11": {"Vzz_1e21_V_per_m2": 2.67, "asymmetry": 0.08, "isotope": "2H", "quadrupole_coupling_size_MHz": 0.184, "highest_NQR_line_MHz": 0.142}, "H12": {"Vzz_1e21_V_per_m2": 2.65, "asymmetry": 0.09, "isotope": "2H", "quadrupole_coupling_size_MHz": 0.183, "highest_NQR_line_MHz": 0.141}, "H13": {"Vzz_1e21_V_per_m2": 2.72, "asymmetry": 0.1, "isotope": "2H", "quadrupole_coupling_size_MHz": 0.188, "highest_NQR_line_MHz": 0.146}, "H14": {"Vzz_1e21_V_per_m2": 2.62, "asymmetry": 0.07, "isotope": "2H", "quadrupole_coupling_size_MHz": 0.181, "highest_NQR_line_MHz": 0.139}, "O1": {"Vzz_1e21_V_per_m2": -13.3, "asymmetry": 0.58, "isotope": "17O", "quadrupole_coupling_size_MHz": 8.23, "highest_NQR_line_MHz": 2.33}, "O2": {"Vzz_1e21_V_per_m2": 17.1, "asymmetry": 0.69, "isotope": "17O", "quadrupole_coupling_size_MHz": 10.6, "highest_NQR_line_MHz": 2.95}, "O3": {"Vzz_1e21_V_per_m2": -12.6, "asymmetry": 0.48, "isotope": "17O", "quadrupole_coupling_size_MHz": 7.82, "highest_NQR_line_MHz": 2.25}, "N": {"Vzz_1e21_V_per_m2": 3.09, "asymmetry": 0.54, "Vzz_axis": "towards a neighbouring C", "isotope": "14N", "quadrupole_coupling_size_MHz": 1.53, "highest_NQR_line_MHz": 1.35}}}, "ground_state": {"method": "r²SCAN+rVV10", "program": "dft", "energy_above_hull_meV_per_atom": 173, "magnetic_order": "none"}, "notes_on_the_results": {"notes": ["By Löwdin's projections, N's p orbital along the axis of Vzz holds 1.26 electrons, and the two across it 1.43 each on average. These counts move charge from anions to cations, so they compare only between sites with like neighbours, and to about 0.03 electron. In our tests an imbalance of under 0.2 electron followed the gradient poorly.", "Where the asymmetry is near 1, Vzz's sign and axis say little.", "The remaining notes are on the crystal's structure and ground state.", "Its volume ends 10% smaller than in the measured structure from which it began. The calculation leaves out thermal and zero-point expansion."]}, "run_times": {"this_property": ["r²SCAN+rVV10 single point with electric field gradients (58 atoms, 84 k-points): 19 s on 16 vCPUs (AMD EPYC).", "r²SCAN+rVV10 single point (58 atoms, 84 k-points): 34 s on 16 vCPUs (AMD EPYC).", "Together these used 14 vCPU-minutes."]}}